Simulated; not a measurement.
{"formula": "RbSmHgTe3", "space_group": "Cmcm", "property": "band gap", "method": {"name": "HSE06, without phonons or spin–orbit coupling, but for the values that name the coupling", "program": "our DFT code", "known_error": "In our tests on six semiconductors with 4f electrons in the core, HSE06's gap was narrower than the measured one, mostly an edge of absorption, by 0.35 eV on average and by up to 0.6."}, "notes": ["Real 4f levels can lie within the gap, and absorb light below it.", "The remaining notes are on the crystal's structure and ground state.", "Sm is calculated as trivalent, with its 4f electrons held in the core, so their moment and levels are left out. Its PAW file is pslibrary's, regenerated with an added f projector that was set by agreement with VASP.", "Sm's empty 4f level may really lie below the conduction band, and narrow the gap.", "The ground state's values with spin–orbit coupling are our DFT code's without it, plus the changes that VASP finds in r²SCAN, since our DFT code can't add it with our PAW files that hold 4f electrons in the core."], "caution": "The crystal's structure or ground state is in some doubt; see the notes after the results.", "structure": {"cell": {"a": 4.513, "b": 15.967, "c": 11.821}, "sites": [["Rb", "4c", 0, 0.2466, 0.25], ["Sm", "4a", 0, 0, 0], ["Hg", "4c", 0, 0.5413, 0.25], ["Te", "4c", 0, 0.9272, 0.25], ["Te", "8f", 0, 0.3665, 0.5491]], "relaxed_in": "r²SCAN+rVV10", "starting_structure": "a calculated one from the Open Quantum Materials Database"}, "values": {"band_gap_eV": 1.63, "gap_type": "direct", "valence_top_at": "Γ", "conduction_bottom_at": "Γ", "least_direct_gap_eV": 1.63, "band_gap_with_spin_orbit_eV": 1.41, "least_direct_gap_with_spin_orbit_eV": 1.41}, "ground_state": {"method": "r²SCAN+rVV10", "program": "our DFT code", "energy_above_hull_meV_per_atom": 0, "band_gap_eV": 1.22, "band_gap_with_spin_orbit_eV": 0.99, "magnetic_order_without_4f_moments": "none"}, "notes_on_the_results": {"notes": ["The gap with spin–orbit coupling is HSE06's, less the 0.22 eV that the coupling takes from the gap in VASP's r²SCAN on this structure. That is only an estimate, and may be too wide, since VASP's band edges weren't searched for. The least direct gap with it is estimated in the same way. The coupling can't be added in our DFT code, since our PAW files with 4f electrons in the core are only scalar-relativistic.", "The remaining notes are on the crystal's structure and ground state.", "The ground state's band edges weren't searched for again with spin–orbit coupling, so its gap with that may be too wide."]}, "run_times": {"this_property": ["Our DFT code, HSE06 single point (12 atoms, 48 k-points): 2.5 min on 32 vCPUs (Intel Xeon)."]}}